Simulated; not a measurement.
{"formula": "NaBa3IrO6", "space_group": "R-3c", "property": "Mössbauer parameters", "of": {"nucleus": "193Ir"}, "method": {"name": "r²SCAN", "program": "dft", "known_error": "These runs use the DFT code's usual PAW data, as the ground state did."}, "notes": ["The hyperfine field rests on the calculated magnetic order, leaves out its orbital and dipolar parts, which can be as large, and isn't given as a value. It has hardly been tested at this nucleus, and may be several times off.", "Spin–orbit coupling is left out, which can move the gradients at and beside Ir. In our tests it moved some heavy elements' by next to nothing, and Bi's in Bi₂Se₃ by over half.", "The gradients are those of the magnetic state, whose order, uneven filling of the orbitals or slight distortion can give a site a gradient or an asymmetry that the structure's symmetry forbids.", "The gradient at Ir depends on how its open d shell is filled, which spin–orbit coupling, left out here, can change. In our tests on four salts of Fe with nearly degenerate d orbitals, the splittings were mostly 1.6 to 3 times too large.", "The remaining notes are on the crystal's structure and ground state.", "The magnetic orders were compared without spin–orbit coupling, which is strong on Ir, and can change which is lowest.", "r²SCAN can choose the wrong magnetic order, or give one to a crystal that really has none."], "caution": "The crystal's structure or ground state is in some doubt; see the notes after the results.", "structure": {"cell": {"a": 10.143, "c": 11.9}, "sites": [["Na", "6a", 0, 0, 0.25], ["Ba", "18e", 0.3562, 0, 0.25], ["Ir", "6b", 0, 0, 0], ["O", "36f", 0.0169, 0.167, 0.4008]], "relaxed_in": "r²SCAN", "starting_structure": "a measured one from the Crystallography Open Database"}, "values": {"sites": {"Ir": {"isomer_shift_mm_per_s": -0.05, "quadrupole_splitting_mm_per_s": 3.62, "Vzz_1e21_V_per_m2": 23.4, "asymmetry": 0.14, "contact_hyperfine_field_T": null}}}, "ground_state": {"method": "r²SCAN", "program": "dft", "energy_above_hull_meV_per_atom": 0, "magnetic_order": "antiferromagnetic"}, "notes_on_the_results": {"notes": ["The parameters are for atoms at rest. Velocities are for the γ ray of 73 keV. The splitting has the sign of eQVzz, for the ground level's tabulated quadrupole moment Q of +751 mb (Stone, IAEA, INDC(NDS)-0833, 2021).", "At Ir the calculation gives a contact hyperfine field of size 59.8 T.", "By Löwdin's projections in the DFT code, Ir's d orbitals hold 6.80 electrons, and dxy + dx²−y² − (dxz + dyz)/2 − dz² is +0.48, with z along the axis of Vzz. These counts move charge from anions to cations, so they compare only between sites with like neighbours, and to about 0.03 electron. A positive imbalance makes Vzz more positive, but uneven p orbitals, which aren't counted, often outweigh it.", "The isomer shift is against Ir metal, from the density at the nucleus by a straight line that is fitted to the measured shifts of 7 sites. So few sites make the known error itself unsure, and five of them are complex ions, which we calculated in salts of our own choice.", "The remaining notes are on the crystal's structure and ground state.", "In its magnetic order, a distortion strains the crystal by up to 0.8% and shifts atoms by up to 0.05 Å, which is averaged out in the structure that is given.", "The ground state's band edges weren't searched for again with spin–orbit coupling, so its gap with that may be too wide.", "Without a U, the gap in r²SCAN of a compound with moments on an open d shell can be several times too narrow.", "By the formula's charges, its Ir has four 5d electrons, and in an octahedron spin–orbit coupling usually leaves such an ion with no moment (J = 0). So the real crystal may well have no moments on Ir, and no order of them. In our tests K₂OsBr₆ and Ba₂YIrO₆ kept their moments even with the coupling, though both are really non-magnetic (Warzanowski et al., doi:10.1103/PhysRevB.108.125120, 2023; and Hammerath et al., arXiv:1707.06027, 2017)."]}, "run_times": {"this_property": ["r²SCAN single point with electric field gradients (88 atoms, 32 k-points, spin-polarised): 5.2 min on 16 vCPUs (Intel Xeon).", "r²SCAN single point (88 atoms, 32 k-points, spin-polarised): 14 min on 16 vCPUs (AMD EPYC).", "Together these used 5.2 vCPU-hours."]}}